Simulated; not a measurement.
{"formula": "TlInBrCl", "space_group": "R3m", "property": "spin–orbit splittings at the band edges", "method": {"name": "r²SCAN with spin–orbit coupling", "program": "dft", "known_error": "In our tests on 11 semiconductors with no atom heavier than tellurium, r²SCAN's split-off energies were typically 5% under the measured ones (in Carrier and Wei, arXiv:cond-mat/0403409), while its gaps are usually too narrow, and its spin splittings have had only one test against measurement (Sakano et al., arXiv:1205.3005)."}, "notes": ["The bands, and so the gap, were made self-consistent with spin–orbit coupling, with no atom moved.", "Coordinates of k are in the reciprocal axes of the conventional cell.", "The remaining notes are on the crystal's structure and ground state.", "Without spin–orbit coupling, the gap in r²SCAN+rVV10 of a halide of Tl or Pb is typically about 10% too narrow.", "With spin–orbit coupling a gap in r²SCAN+rVV10 is usually too narrow, so it needn't be nearer the real one than the gap without."], "structure": {"cell": {"a": 4.361, "c": 24.214}, "sites": [["Tl", "3a", 0, 0, 0], ["In", "3a", 0, 0, 0.1603], ["Br", "3a", 0, 0, 0.5791], ["Cl", "3a", 0, 0, 0.7477]], "relaxed_in": "r²SCAN+rVV10", "starting_structure": "a calculated one from the Alexandria database"}, "values": {"r²SCAN_gap_without_the_coupling_eV": 1.84, "r²SCAN_gap_with_the_coupling_eV": 1.7, "valence_top_at": "Γ", "conduction_bottom_at": "near k = (0.49, 0.01, 0.19)", "valence_spin_splitting_meV": 0, "valence_spin_splitting_coefficient_α_eV_Å": "under 0.05", "conduction_spin_splitting_meV": 120, "conduction_spin_splitting_coefficient_α_eV_Å": 0.8}, "ground_state": {"method": "r²SCAN+rVV10", "program": "dft", "energy_above_hull_meV_per_atom": 83, "magnetic_order": "none"}, "notes_on_the_results": {"notes": ["Without the coupling, neither edge is a threefold level that lies clear of the other bands, so no split-off energy is given.", "Spins at the valence edge: the band's two branches lie within 1 meV of each other. Near Γ they have no splitting that is linear in k, or one with a coefficient under 0.05 eV Å. The fit gives about 0.037, which is too small to be resolved here.", "Spins at the conduction edge: the band's two branches lie 123 meV apart. The edge lies 0.080 Å⁻¹ from the zone-boundary point k = (0.5, 0, 0.5), where time reversal makes them meet, and 34 meV lower than the band there. Near that point they part by 2αk, with a linear coefficient α of 0.80 eV Å along [2 1 2], 0.37 along [0 1 0], and next to nothing at right angles to both. The spins circle round the point at right angles to k, in Rashba's pattern. Their component along any one axis makes up at most 83% of their squared length, with each direction of k weighted by its splitting squared. The points that are equivalent to it, or nearly, have other axes, and over them all the share is 42%. Rashba's pattern makes up 86% of the spins' squared length, with the same weights."]}, "run_times": {"this_property": ["r²SCAN single point, 2 runs (4 atoms): 7 s (81 k-points) and 11 s (338 k-points) on 4 vCPUs (Intel Xeon).", "r²SCAN single point with band energies, 2 runs (4 atoms, 81 k-points): 6 s (bands at 8 k-points) and 10 s (bands at 51 k-points) on 4 vCPUs (Intel Xeon).", "r²SCAN+SOC single point with band energies (4 atoms, 81 k-points, with a search for the band edges over many further k-points): 7 s on 16 vCPUs (Intel Xeon).", "Together these used 4.1 vCPU-minutes."]}}